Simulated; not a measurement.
{"formula": "KCoAu3(CN)6", "space_group": "P312", "property": "orbital make-up of the electronic states", "method": {"name": "r²SCAN, with Löwdin's projections of the states", "program": "our DFT code", "known_error": "In our tests on 61 crystals, our DFT code and VASP agreed within 0.05 eV on a centre and 1 point on a share nine times in ten, but another choice of orbitals often changes a share by 10 to 60% of itself, and typically moves a centre by 0.1 eV, or by 0.3 for an early metal's d and 0.7 for a metal's p."}, "notes": ["Our DFT code projects the states on free atoms' orbitals, made orthogonal by Löwdin's method, and our own script averages over energy, so counts and shares are approximate.", "A shell's centre is the mean energy of the middle 80% of its filled states, over all its element's atoms, and its marks are the means around their 10% and 90% points. Its count includes its share of the bonds, so a formally empty shell has one too.", "What a shell has below the lowest energy that is counted, as in the 2s bands of N, O and F, is left out, so its count can be short.", "Energies are from the valence-band top, and states are counted down to −12 eV, or −17 for K 3p. A shell may have gaps between its marks, so its centre is a mean and needn't be a level. Weight in a distant band can pull a mark far out, and the centre too.", "The shares of the highest filled and the lowest empty state are means over any states that are degenerate with them. Those within 0.3 eV can differ, since a flatter band nearby can outweigh that state.", "The rest of the states lies in shells that aren't named, such as most elements' outer s, or in no orbital, as between the atoms. Most metals' empty p shells aren't projected on, so their neighbours' counts and shares take in part of that weight.", "These states are calculated without spin–orbit coupling, which would split Au 5d.", "The remaining notes are on the crystal's structure and ground state.", "r²SCAN can choose the wrong magnetic order, or give one to a crystal that really has none.", "r²SCAN puts the magnetic metals Cr, Fe and Co too low in energy beside many of their compounds, so this crystal's energy above the hull may be too high."], "caution": "The crystal's structure or ground state is in some doubt; see the notes after the results.", "structure": {"cell": {"a": 6.822, "c": 7.734}, "sites": [["K", "1a", 0, 0, 0], ["Co", "1c", "1/3", "2/3", 0], ["Au", "3k", 0.8288, 0.1712, 0.5], ["C", "6l", 0.3401, 0.0128, 0.7147], ["N", "6l", 0.0855, 0.4203, 0.8388]], "relaxed_in": "r²SCAN", "starting_structure": "a measured one from the Crystallography Open Database"}, "values": {"filled_shells": {"K 3p": {"electrons_per_atom": 6.0, "centre_eV": -12.76, "lower_mark_eV": -12.8, "upper_mark_eV": -12.7}, "Co 3d": {"electrons_per_atom": 7.2, "centre_eV": -2.02, "lower_mark_eV": -5.6, "upper_mark_eV": -0.1}, "Au 5d": {"electrons_per_atom": 9.5, "centre_eV": -2.97, "lower_mark_eV": -5.9, "upper_mark_eV": -1.8}, "C 2p": {"electrons_per_atom": 2.5, "centre_eV": -4.26, "lower_mark_eV": -7.7, "upper_mark_eV": -2.4}, "N 2p": {"electrons_per_atom": 3.7, "centre_eV": -4.11, "lower_mark_eV": -6.8, "upper_mark_eV": -2.2}}, "shares_within_0.3_eV_of_the_valence_band_top_percent": {"Co 3d": 79, "C 2p": 9, "Au 5d": 6, "N 2p": 2, "the rest": 4}, "shares_within_0.3_eV_of_the_conduction_band_bottom_percent": {"Co 3d": 85, "C 2p": 12, "Au 5d": 1, "N 2p": 1, "the rest": 2}, "shares_of_the_highest_filled_state_percent": {"Co 3d": 72, "Au 5d": 9, "C 2p": 7, "N 2p": 4, "the rest": 7}, "shares_of_the_lowest_empty_state_percent": {"Co 3d": 79, "C 2p": 16, "Au 5d": 1, "N 2p": 1, "the rest": 3}, "other_spins_edge_below_the_valence_band_top_eV": 0.14, "other_spins_edge_above_the_conduction_band_bottom_eV": 0.68, "top_and_bottom_have_opposite_spins": false}, "ground_state": {"method": "r²SCAN", "program": "our DFT code", "energy_above_hull_meV_per_atom": 235, "magnetic_order": "ferromagnetic", "kind_of_order_is_decided_in_this_method": false}, "notes_on_the_results": {"notes": ["The highest energy at which K 3p holds most of the states is −12.68 eV, and the next band begins 3.25 eV above that.", "The remaining notes are on the crystal's structure and ground state.", "The magnetic order is undecided, since the lowest states are too close to rank with confidence.", "Without a U, the gap in r²SCAN of a compound with moments on an open d shell can be several times too narrow."]}, "run_times": {"this_property": ["Our DFT code, r²SCAN single point with density of states (17 atoms, 100 k-points, 700-point k-mesh for the density of states, spin-polarised): 71 s on 16 vCPUs (AMD EPYC)."]}}